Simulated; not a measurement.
{"formula": "SrCN2", "space_group": "R-3m", "property": "relaxed structure and ground state", "method": {"name": "vdW-DF3-opt2", "program": "VASP 6.6.1", "in_general": "The crystal is relaxed with density functional theory in VASP, a plane-wave PAW code, using vdW-DF3-opt2, a nonlocal van der Waals functional, with spin. DFT starts from a learned potential's guess (PET-MAD or PET-OMat) where that lies near the starting structure, and from the starting structure too where the guess goes far. A few collinear magnetic orders are tried wherever a moment survives, and the relaxation keeps the starting symmetry unless such an order lowers it. All this is at 0 K, for perfectly ordered crystals, without zero-point energy, spin–orbit coupling or a Hubbard U. VASP gives the energies, forces and stresses, and our own optimiser moves the atoms and the cell, with the stress corrected for the finite cutoff."}, "structure": {"cell": {"a": 3.937, "c": 15.152}, "sites": [["Sr", "3a", 0, 0, 0], ["C", "3b", 0, 0, 0.5], ["N", "6c", 0, 0, 0.4184]], "relaxed_in": "vdW-DF3-opt2", "starting_structure": "a measured one from the Crystallography Open Database", "before_relaxation": {"space_group": "R-3m", "cell": {"a": 3.973, "c": 15.028}, "sites": [["Sr", "3a", 0, 0, 0], ["C", "3b", 0, 0, 0.5], ["N", "6c", 0, 0, 0.418]]}}, "values": {"volume_Å3_per_atom": 16.95, "density_g_per_cm3": 3.13, "formation_energy_eV_per_atom": -0.953, "band_gap_eV": 2.99, "least_direct_gap_eV": 3.95, "magnetic_order": "none"}, "measured": ["Measured at an unlisted temperature: a = 3.973 Å and c = 15.028 Å (Liao and Dronskowski, Acta Crystallographica E, 2004; COD 2204347). The relaxed volume is 1.0% smaller. In the measured cell, the relaxed fractional coordinates put every atom within 0.01 Å of its measured place."], "notes_on_the_results": {"notes": ["Relaxed SrCN₂: space group R-3m, 4 atoms in the primitive cell, 16.95 Å³ per atom, 3.13 g/cm³", "Neighbours: Sr has 6 N at 2.61 Å [SrN₆ octahedron, angles 82 to 98°]. C has 2 N at 1.24 Å (180° apart). N has 1 C at 1.24 Å and 3 Sr at 2.61 Å. The shortest Sr–Sr distance is 3.94 Å.", "Formation energy: −0.953 eV per atom, from fcc Sr (space group Fm-3m), graphite (space group P6_3/mmc) and N₂ molecules.", "Magnetism: no moments survive from a start with parallel spins.", "Band gap (vdW-DF3-opt2): 2.99 eV, indirect, from the zone-boundary point k = (0, 0, 1.5) to Γ. The least direct gap is 3.95 eV, at a point near k = (0.02, 0, 0.67). Here k is in the reciprocal axes of the conventional cell."]}, "run_times": {"this_calculation": ["VASP, vdW-DF3-opt2 single point, 2 runs (4 atoms): 21 s (108 k-points, spin-polarised, light settings) and 23 s (320 k-points) on 16 vCPUs (AMD EPYC).", "The learned potential PET-OMat, finite-difference Hessian to precondition DFT's relaxation (4 atoms): 7 s on 4 vCPUs (Intel Xeon).", "VASP, vdW-DF3-opt2 relaxation (4 atoms, 108 k-points, 3 steps): 34 s on 16 vCPUs (Intel Xeon).", "VASP, vdW-DF3-opt2 single point with band energies, 2 runs (4 atoms, 196 k-points): 36 s (bands at 15 k-points) and 58 s (bands at 127 k-points) on 16 vCPUs (Intel Xeon).", "Together these used 46 vCPU-minutes."]}}